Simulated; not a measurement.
{"step": "SiH3OCH(CH3)2* → CH3CH(CH3)O* + SiH3*", "face": "C54-TiSi₂(111)", "about": "Part of a network of reactions for the thermal atomic layer deposition of TiSi2 on itself. The slab was cut from the crystal at rev-vdW-DF2's lattice (a = 4.805, b = 8.267, c = 8.541 Å), and is 6.9 Å thick, with its lowest 42% of atoms held and Si outermost. In rev-vdW-DF2 it had the lowest surface energy of 26 endings of 9 low-index faces that aren't polar, each in its smallest cell, at chemical potentials midway between those of the film's equilibria with its two neighbouring solids. In rev-vdW-DF2's tests of this slab with Cl, CO and an adatom, a finer k-mesh than the energies' moved an energy of adsorption by up to 0.01 eV (1.1%), a wider cell (where the site was the same) by 0.006 eV (0.5%), and more held layers by 0.04 eV (3.5%), where the percentages are of those energies' mean size. The film is taken to be this form of the crystal, though it may grow in another, or be amorphous.", "method": "Plane-wave PAW DFT in our DFT code. rev-vdW-DF2 made the structures and vibrations, from starts that learned potentials proposed, and r²SCAN+rVV10, optB88-vdW and RPBE are single points on those structures. optB88-vdW is close kin to rev-vdW-DF2, so their agreement shows little, and RPBE has no dispersion, so it binds large fragments too weakly. A star marks what is adsorbed. Each fragment is alone in its cell on a clean face, where a film that grows is crowded and rough. Energies are electronic, with no zero-point energy unless they say so. The slab is Ti24Si48, with its lowest 30 atoms held, in a cell of 1.36 nm² by 25 Å, with a dipole correction. Its k-mesh is 2×2 shifted for structures and 3×3 for energies, which are extrapolated from a Gaussian smearing of 0.2 eV. Each energy had a search for lower electronic states. rev-vdW-DF2's also tested for a magnet, and the other methods have spin only where it found one. Wavenumbers are with the slab held still, so by the reduced mass the stretch of a bond to one of its atoms is too low, by up to about half where that atom is much the lighter. Reactants and products are each at their lowest found, and apart, from runs that aren't among those timed here. For a metal complex that any cycle doses, a whole silane, H2, O2, O3 and N2O, that is only among the forms in which it lands from the gas. Free molecules and solids were relaxed in rev-vdW-DF2 too, in cells and meshes of their own, and each method has one cutoff for them and the slab. Atoms count as bonded within 1.22 times the sum of their covalent radii plus 0.1 Å, and hollows of different stacking aren't told apart.", "search": "The learned potential PET-MAD began 18 scans and 40 guesses with the bonds half made, and refined the lowest, which it also tried at 24 other places. Another learned potential climbed from 32 copies of the lowest tops. DFT tried 4 of the lowest paths, and a lower one may exist. Moves between sites and conformers are taken to be faster than the step. One calculator jumped between all these structures, which is the likely cause of any warning on its trajectory's energy.", "known_errors": ["Against 15 barriers of small molecules on Ru, Rh, Ir and NiAl, derived from measurements (three are those of functionals that match molecular beams, one of them RPBE), the mean absolute error was 0.41 eV (46% of the mean size) in rev-vdW-DF2, 0.50 (55%) in r²SCAN+rVV10, 0.35 (39%) in optB88-vdW and 0.16 (18%) in RPBE. On average rev-vdW-DF2 put the 7 from the gas 0.56 eV (77%) too low, the 5 splittings on the surface 0.29 eV (31%) too low and the 3 recombinations 0.28 eV (22%) too high. In rev-vdW-DF2, 29 differences between them of over 0.2 eV (0.87 on average) were 58% off, and 86% had the right sign. So rev-vdW-DF2 missed our pass mark (0.2 eV and 25%, with differences under 50% off and 85% right in sign). RPBE met it. Trends between faces are barely tested. No measured case had a halogen, a precursor or a large ligand, or was on Mo or a silicide.", "A random 162 steps were searched again on PET-MAD alone, about three times as hard and from another seed. In rev-vdW-DF2 its top was over 0.1 eV lower (about 14% of a typical barrier) in 24, and that much higher in 11. Only 10 of the lower ones were converged saddles that lead to the products, and those were at most 0.5 eV lower.", "As a test of the program alone, VASP made r²SCAN+rVV10 single points on the same structures for 1099 steps of smaller fragments without spin. Its barriers differed from our DFT code's by a mean 0.004 eV (0.6% of their mean size), and by at most 0.03."], "outcome": "The top is a saddle that was converged on DFT's forces, with a negative curvature along its mode. DFT relaxations from its two sides gave the structures before and after it. Those could stop at 0.05 eV/Å, so either may be a shelf and no true minimum. It's the highest point of a path of several stages, not all of which DFT followed.", "reaction_energy_eV": {"rev-vdW-DF2": -0.16, "r²SCAN+rVV10": -0.17, "optB88-vdW": -0.11, "RPBE": -0.05, "range": "0.12 eV, 98% of their mean size (0.06 eV without RPBE)", "signs": "agree"}, "in_rev-vdW-DF2": {"apart": {"SiH3OCH(CH3)2*": "Si to 1 Ti; H to 1 Ti", "CH3CH(CH3)O*": "O to 1 Si and 1 Ti", "SiH3*": "Si to 1 Si and 1 Ti; H to 1 Ti"}, "along_the_path": {"before": {"eV_against_the_top_on_the_structures_mesh": -0.29, "parting_O11–Si12_Å": 1.79, "bonded": "O to 1 Si; Si to 2 Si and 2 Ti; H to 1 Ti (×2)"}, "top": {"eV_against_the_top_on_the_structures_mesh": 0.0, "parting_O11–Si12_Å": 2.36, "bonded": "O to 1 Si; Si to 2 Si and 2 Ti; H to 1 Ti (×2)"}, "after": {"eV_against_the_top_on_the_structures_mesh": -0.12, "parting_O11–Si12_Å": 3.27, "bonded": "O to 1 Si and 1 Ti; Si to 2 Si and 2 Ti; H to 1 Ti (×2)"}}, "at_the_top": {"bonds_to_the_slab_Å": {"O11–Si(s)": [1.77], "Si12–Si(s)": [2.4, 2.69], "Si12–Ti(s)": [2.5, 2.7], "H14–Ti(s)": [1.87], "H15–Ti(s)": [1.89]}, "own_bonds_Å": {"C1–C5": 1.52, "C5–C7": 1.52, "C5–O11": 1.47, "Si12–H13": 1.49, "Si12–H14": 1.61, "Si12–H15": 1.66}, "bader_charge_e": -1.07, "bader_charges_e": {"C1": 0.01, "C5": 0.45, "C7": 0.03, "O11": -1.32, "Si12": 1.55}, "work_function_eV": {"clean": 4.68, "with_it": 4.12}, "d_band_centre_of_the_bonded_atoms_when_clean_eV": 1.08, "largest_move_of_a_slab_atom_Å": 0.39, "wavenumbers_cm-1": "104i 55 73 113 169 209 216 229 241 270 308 393 444 534 560 612 656 673 805 888 900 919 1079 1118 1149 1191 1248 1298 1325 1338 1348 1364 1418 1423 1437 1447 1476 2142 2877 2933 2946 2999 3014 3018 3028", "structure_Å": "C1 0.00 0.00 2.48; H2 0.81 0.01 1.74; H3 -0.64 0.88 2.31; H4 0.45 0.10 3.48; C5 -0.80 -1.29 2.44; H6 -0.15 -2.13 2.74; C7 -2.02 -1.22 3.35; H8 -2.69 -0.41 3.01; H9 -2.58 -2.17 3.33; H10 -1.71 -1.02 4.38; O11 -1.30 -1.64 1.11; Si12 -1.36 -3.99 0.80; H13 -1.72 -4.09 2.24; H14 -2.79 -3.45 0.26; H15 0.29 -3.94 0.95; Si(s) -0.56 -1.77 -0.50; Ti(s) -2.51 -3.44 -1.59; Ti(s) 0.44 -4.22 -0.91; Si(s) -1.15 -6.25 0.03"}}, "notes": ["SiH3OCH(CH3)2* is taken as it lands from the gas, with no full bond from its Si to the slab. A form with one may be much lower, and may be the one in which it lands on another face.", "In RPBE the reactant lies above the free molecule at this structure, so that method's rates here mean little."], "run_times": ["a search for a fragment's poses with the learned potential PET-MAD (87 atoms): 1,570 s on 16 vCPUs (Intel Xeon).", "a search for a step's saddles with the learned potential PET-MAD (87 atoms): 1,749 s on 16 vCPUs (AMD EPYC).", "rev-vdW-DF2 search for a saddle and its ends in our DFT code, with the learned potential PET-MAD choosing the steps (87 atoms): 1,574 s on 16 vCPUs (AMD EPYC).", "rev-vdW-DF2 relaxation of a slab in our DFT code (72 atoms): 25 s on 16 vCPUs (AMD EPYC).", "rev-vdW-DF2 single point on a slab in our DFT code, with a search for lower electronic states, 3 runs (72 to 87 atoms): 14 to 715 s each on 16 vCPUs (AMD EPYC, Intel Xeon).", "r²SCAN+rVV10 single point on a slab in our DFT code, with a search for lower electronic states, 2 runs (72 to 87 atoms): 85 to 123 s each on 16 vCPUs (AMD EPYC).", "optB88-vdW single point on a slab in our DFT code, with a search for lower electronic states, 2 runs (72 to 87 atoms): 27 to 43 s each on 16 vCPUs (AMD EPYC).", "RPBE single point on a slab in our DFT code, with a search for lower electronic states, 2 runs (72 to 87 atoms): 19 to 60 s each on 16 vCPUs (AMD EPYC, Intel Xeon).", "searches for saddles and their ends with a learned potential, and not DFT (87 atoms): 21 s on one shared H100.", "rev-vdW-DF2 force constants of an adsorbate by finite differences in our DFT code, 3 runs (87 atoms): 307 to 388 s each on 16 vCPUs (AMD EPYC)."]}